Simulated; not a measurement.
{"formula": "Y5V2O12", "space_group": "C2/m", "property": "infrared spectrum", "method": {"name": "r²SCAN+U (U = 1 eV on V), from the harmonic vibrations at Γ and the Born charges, with those charges from Berry phases, and with the electronic permittivity in PBEsol+U (U = 2.4 eV on V)", "program": "dft", "known_error": "In our tests of r²SCAN on 200 measured infrared and Raman lines of 41 crystals, half of the frequencies were within 1.6% and nine in ten within 7%, soft ones worst, but no intensity was compared with a measurement; none of those tests was on a magnet."}, "notes": ["By symmetry, the optical modes are 15Ag + 12Bg, seen in Raman spectra alone; and 11Au + 16Bu, seen in infrared spectra alone.", "The lines are at their harmonic, transverse frequencies, and a negative one is imaginary. Stability away from Γ wasn't calculated. Intensities are areas, averaged over directions and for a mole of the formula as it's written. A relative one has the largest as 100, and is null where symmetry forbids the line. Brackets give the direction of the field that is absorbed. Only the main shares of the kinetic energy are given. A line with no motion named may still stretch bonds.", "The remaining notes are on the crystal's structure and ground state.", "r²SCAN+U can choose the wrong magnetic order, or give one to a crystal that really has none.", "A U can give moments to a compound with one d electron that really has none, as it does the metal SrVO₃, and VO₂, whose ions really pair."], "caution": "Some of these results are doubtful; see the notes after them.", "values": {"infrared_active_lines": 27, "strongest_line_cm-1": null, "as_calculated_for_the_unstable_structure": {"strongest_line_cm-1": 284, "its_intensity_km_per_mol": 4085, "total_intensity_km_per_mol": 24772, "highest_polar_longitudinal_frequency_cm-1": 747, "lines": [{"frequency_cm-1": -428, "symmetry": "Au (∥ b)", "relative_intensity": 25, "raman_active": false, "kinetic_energy": "O 77%, V 23%", "motion": "stretches V–O"}, {"frequency_cm-1": -115, "symmetry": "Bg", "relative_intensity": null, "raman_active": true, "kinetic_energy": "V 89%", "motion": "stretches V–O"}, {"frequency_cm-1": 117, "symmetry": "Au (∥ b)", "relative_intensity": 3, "raman_active": false, "kinetic_energy": "V 50%, Y 25%, O 25%"}, {"frequency_cm-1": 128, "symmetry": "Bu (⊥ b)", "relative_intensity": 0, "raman_active": false, "kinetic_energy": "Y 75%, V 17%"}, {"frequency_cm-1": 140, "symmetry": "Bg", "relative_intensity": null, "raman_active": true, "kinetic_energy": "Y 81%"}, {"frequency_cm-1": 147, "symmetry": "Ag", "relative_intensity": null, "raman_active": true, "kinetic_energy": "Y 97%"}, {"frequency_cm-1": 163, "symmetry": "Au (∥ b)", "relative_intensity": 6, "raman_active": false, "kinetic_energy": "Y 95%"}, {"frequency_cm-1": 164, "symmetry": "Bu (⊥ b)", "relative_intensity": 0, "raman_active": false, "kinetic_energy": "Y 87%"}, {"frequency_cm-1": 178, "symmetry": "Au (∥ b)", "relative_intensity": 10, "raman_active": false, "kinetic_energy": "Y 84%"}, {"frequency_cm-1": 179, "symmetry": "Ag", "relative_intensity": null, "raman_active": true, "kinetic_energy": "Y 97%"}, {"frequency_cm-1": 185, "symmetry": "Bu (⊥ b)", "relative_intensity": 2, "raman_active": false, "kinetic_energy": "Y 90%"}, {"frequency_cm-1": 196, "symmetry": "Ag", "relative_intensity": null, "raman_active": true, "kinetic_energy": "Y 96%"}, {"frequency_cm-1": 214, "symmetry": "Bg", "relative_intensity": null, "raman_active": true, "kinetic_energy": "Y 82%"}, {"frequency_cm-1": 216, "symmetry": "Bu (⊥ b)", "relative_intensity": 21, "raman_active": false, "kinetic_energy": "O 64%, Y 33%"}, {"frequency_cm-1": 231, "symmetry": "Ag", "relative_intensity": null, "raman_active": true, "kinetic_energy": "O 76%, Y 24%"}, {"frequency_cm-1": 238, "symmetry": "Bg", "relative_intensity": null, "raman_active": true, "kinetic_energy": "O 87%"}, {"frequency_cm-1": 239, "symmetry": "Bu (⊥ b)", "relative_intensity": 24, "raman_active": false, "kinetic_energy": "Y 60%, O 26%"}, {"frequency_cm-1": 266, "symmetry": "Bu (⊥ b)", "relative_intensity": 37, "raman_active": false, "kinetic_energy": "Y 75%, O 19%"}, {"frequency_cm-1": 267, "symmetry": "Ag", "relative_intensity": null, "raman_active": true, "kinetic_energy": "Y 70%, O 29%"}, {"frequency_cm-1": 284, "symmetry": "Au (∥ b)", "relative_intensity": 100, "raman_active": false, "kinetic_energy": "O 79%, Y 17%"}, {"frequency_cm-1": 310, "symmetry": "Bg", "relative_intensity": null, "raman_active": true, "kinetic_energy": "O 73%, V 17%"}, {"frequency_cm-1": 310, "symmetry": "Au (∥ b)", "relative_intensity": 37, "raman_active": false, "kinetic_energy": "O 96%"}, {"frequency_cm-1": 327, "symmetry": "Au (∥ b)", "relative_intensity": 0, "raman_active": false, "kinetic_energy": "O 95%"}, {"frequency_cm-1": 333, "symmetry": "Bg", "relative_intensity": null, "raman_active": true, "kinetic_energy": "O 77%, V 16%"}, {"frequency_cm-1": 340, "symmetry": "Bu (⊥ b)", "relative_intensity": 6, "raman_active": false, "kinetic_energy": "O 80%"}, {"frequency_cm-1": 345, "symmetry": "Au (∥ b)", "relative_intensity": 43, "raman_active": false, "kinetic_energy": "O 90%"}, {"frequency_cm-1": 346, "symmetry": "Bu (⊥ b)", "relative_intensity": 43, "raman_active": false, "kinetic_energy": "O 76%, V 16%"}, {"frequency_cm-1": 363, "symmetry": "Au (∥ b)", "relative_intensity": 10, "raman_active": false, "kinetic_energy": "O 98%"}, {"frequency_cm-1": 365, "symmetry": "Bu (⊥ b)", "relative_intensity": 40, "raman_active": false, "kinetic_energy": "O 69%, Y 24%"}, {"frequency_cm-1": 369, "symmetry": "Bg", "relative_intensity": null, "raman_active": true, "kinetic_energy": "O 83%"}, {"frequency_cm-1": 380, "symmetry": "Ag", "relative_intensity": null, "raman_active": true, "kinetic_energy": "O 94%"}, {"frequency_cm-1": 383, "symmetry": "Bg", "relative_intensity": null, "raman_active": true, "kinetic_energy": "O 84%"}, {"frequency_cm-1": 391, "symmetry": "Bu (⊥ b)", "relative_intensity": 29, "raman_active": false, "kinetic_energy": "O 89%"}, {"frequency_cm-1": 392, "symmetry": "Ag", "relative_intensity": null, "raman_active": true, "kinetic_energy": "O 99%"}, {"frequency_cm-1": 395, "symmetry": "Au (∥ b)", "relative_intensity": 21, "raman_active": false, "kinetic_energy": "O 99%"}, {"frequency_cm-1": 399, "symmetry": "Ag", "relative_intensity": null, "raman_active": true, "kinetic_energy": "O 73%, V 20%"}, {"frequency_cm-1": 411, "symmetry": "Bg", "relative_intensity": null, "raman_active": true, "kinetic_energy": "O 96%", "motion": "stretches V–O"}, {"frequency_cm-1": 419, "symmetry": "Bg", "relative_intensity": null, "raman_active": true, "kinetic_energy": "O 98%"}, {"frequency_cm-1": 427, "symmetry": "Bu (⊥ b)", "relative_intensity": 28, "raman_active": false, "kinetic_energy": "O 69%, V 26%"}, {"frequency_cm-1": 456, "symmetry": "Bu (⊥ b)", "relative_intensity": 11, "raman_active": false, "kinetic_energy": "O 98%"}, {"frequency_cm-1": 468, "symmetry": "Ag", "relative_intensity": null, "raman_active": true, "kinetic_energy": "O 77%, V 21%"}, {"frequency_cm-1": 480, "symmetry": "Ag", "relative_intensity": null, "raman_active": true, "kinetic_energy": "O 57%, V 42%"}, {"frequency_cm-1": 480, "symmetry": "Bg", "relative_intensity": null, "raman_active": true, "kinetic_energy": "O 99%"}, {"frequency_cm-1": 510, "symmetry": "Ag", "relative_intensity": null, "raman_active": true, "kinetic_energy": "O 95%"}, {"frequency_cm-1": 515, "symmetry": "Bu (⊥ b)", "relative_intensity": 8, "raman_active": false, "kinetic_energy": "O 91%"}, {"frequency_cm-1": 529, "symmetry": "Ag", "relative_intensity": null, "raman_active": true, "kinetic_energy": "O 99%"}, {"frequency_cm-1": 571, "symmetry": "Ag", "relative_intensity": null, "raman_active": true, "kinetic_energy": "O 98%"}, {"frequency_cm-1": 573, "symmetry": "Bg", "relative_intensity": null, "raman_active": true, "kinetic_energy": "O 81%, V 16%", "motion": "stretches V–O"}, {"frequency_cm-1": 576, "symmetry": "Au (∥ b)", "relative_intensity": 23, "raman_active": false, "kinetic_energy": "O 99%", "motion": "stretches V–O"}, {"frequency_cm-1": 579, "symmetry": "Bu (⊥ b)", "relative_intensity": 50, "raman_active": false, "kinetic_energy": "O 78%, V 19%", "motion": "stretches V–O"}, {"frequency_cm-1": 623, "symmetry": "Bu (⊥ b)", "relative_intensity": 3, "raman_active": false, "kinetic_energy": "O 99%"}, {"frequency_cm-1": 670, "symmetry": "Bu (⊥ b)", "relative_intensity": 25, "raman_active": false, "kinetic_energy": "O 72%, V 28%", "motion": "stretches V–O"}, {"frequency_cm-1": 671, "symmetry": "Ag", "relative_intensity": null, "raman_active": true, "kinetic_energy": "O 94%", "motion": "stretches V–O"}, {"frequency_cm-1": 742, "symmetry": "Ag", "relative_intensity": null, "raman_active": true, "kinetic_energy": "O 100%", "motion": "stretches V–O"}]}}, "structure": {"cell": {"a": 12.128, "b": 5.733, "c": 7.27, "beta": 107.52}, "sites": [["Y", "2a", 0, 0, 0], ["Y", "4i", 0.3068, 0, 0.1421], ["Y", "4i", 0.3113, 0, 0.6699], ["V", "4h", 0, 0.2318, 0.5], ["O", "4i", 0.001, 0, 0.6844], ["O", "4i", 0.4997, 0, 0.323], ["O", "8j", 0.1537, 0.2504, 0.0766], ["O", "8j", 0.1582, 0.2572, 0.5781]], "relaxed_in": "r²SCAN+U (U = 1 eV on V)", "starting_structure": "a calculated one from the Alexandria database"}, "ground_state": {"method": "r²SCAN+U", "program": "dft", "energy_above_hull_meV_per_atom": 11, "magnetic_order": "antiferromagnetic", "kind_of_order_is_decided_in_this_method": false}, "notes_on_the_results": {"notes": ["HSE06 gave no electronic permittivity. The electrons, or their response, did not reach self-consistency. So PBEsol stood in for HSE06, with a U of 2.4 eV on V. In our tests PBEsol+U's value was 8 to 34% above HSE06's in seven magnets, and 81% in one with a narrow gap, so it doesn't compare well with another crystal's in HSE06.", "No line or strength counts as a value, since the structure is unstable.", "The Born charges, as means over directions and each element's atoms, are 3.96 for Y, 4.11 for V and −2.33 for O.", "An imaginary frequency means that in r²SCAN+U the crystal would distort along that vibration. Moving the atoms along the vibration at 428i cm⁻¹ would lower the space group to C2.", "The remaining notes are on the crystal's structure and ground state.", "The magnetic order is undecided, since the lowest states are too close to rank with confidence.", "The gap depends on the order: in r²SCAN+U and on the same k-points, another state, with a net moment of 1.0 μB per formula unit, has a gap that is 0.13 eV narrower."]}, "run_times": {"this_property": ["r²SCAN+U finite-difference Γ-point phonons with their ground state (38 atoms, 54 k-points, spin-polarised): 76 min on 16 vCPUs (AMD EPYC).", "r²SCAN+U single point with Berry-phase polarisation, 34 runs (38 atoms, 7×7×7 k-mesh, spin-polarised): 7.0 to 44 min each on 32 vCPUs, summing to 12 h.", "HSE06 single point (38 atoms, 25 k-points, spin-polarised): 28 min on 16 vCPUs (Intel Xeon).", "HSE06 DFPT permittivity and Born charges with their ground state, stopped by an error, 2 runs (38 atoms, 25 k-points, spin-polarised): 29 to 32 min each on 32 vCPUs (AMD EPYC).", "PBEsol+U single point, 2 runs (38 atoms, spin-polarised): 12 s (24 k-points) and 43 s (108 k-points) on 16 vCPUs (AMD EPYC).", "PBEsol+U single point with band energies, 2 runs (38 atoms, 108 k-points, spin-polarised): 69 s (bands at 59 k-points) and 98 s (bands at 99 k-points) on 16 vCPUs (AMD EPYC).", "PBEsol+U DFPT permittivity and Born charges with their ground state (38 atoms, 54 k-points, 80-point k-mesh for the field's response in a reduced basis, spin-polarised): 9.1 min on 32 vCPUs (AMD EPYC).", "Together these used 457 vCPU-hours."]}}